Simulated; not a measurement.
{"formula": "Y2CoIr3", "space_group": "R-3m", "property": "Mössbauer parameters", "of": {"nucleus": "193Ir"}, "method": {"name": "r²SCAN", "program": "dft", "known_error": "These runs use the DFT code's usual PAW data, as the ground state did."}, "notes": ["The hyperfine field rests on the calculated magnetic order, leaves out its orbital and dipolar parts, which can be as large, and isn't given as a value. It has hardly been tested at this nucleus, and may be several times off.", "Spin–orbit coupling is left out, which can move the gradients at and beside Ir. In our tests it moved some heavy elements' by next to nothing, and Bi's in Bi₂Se₃ by over half.", "The gradients are those of the magnetic state, whose order, uneven filling of the orbitals or slight distortion can give a site a gradient or an asymmetry that the structure's symmetry forbids.", "A range runs over a site's atoms, which the magnetic state makes differ.", "The remaining notes are on the crystal's structure and ground state.", "r²SCAN can give a metal moments that are too large, or that the real one lacks, and can choose the wrong order."], "caution": "The crystal's structure or ground state is in some doubt; see the notes after the results.", "values": {"sites": {"Ir": {"isomer_shift_mm_per_s": {"from": 1.16, "to": 1.18}, "quadrupole_splitting_mm_per_s": -3.94, "Vzz_1e21_V_per_m2": -23.6, "asymmetry": {"from": 0.71, "to": 0.74}, "Vzz_axis": "at 42° to its shortest bond (to Co)", "contact_hyperfine_field_T": null}}}, "structure": {"cell": {"a": 5.405, "c": 12.28}, "sites": [["Y", "6c", 0, 0, 0.3733], ["Co", "3a", 0, 0, 0], ["Ir", "9d", 0.5, 0, 0.5]], "relaxed_in": "r²SCAN", "starting_structure": "a guess, made by putting other elements into another crystal's structure, and relaxing or resizing it with learned potentials"}, "ground_state": {"method": "r²SCAN", "program": "dft", "energy_above_hull_meV_per_atom": 0, "magnetic_order": "antiferromagnetic"}, "notes_on_the_results": {"notes": ["The parameters are for atoms at rest. Velocities are for the γ ray of 73 keV. The splitting has the sign of eQVzz, for the ground level's tabulated quadrupole moment Q of +751 mb (Stone, IAEA, INDC(NDS)-0833, 2021).", "At Ir the calculation gives a contact hyperfine field of size 0.0 to 7.0 T.", "By Löwdin's projections in the DFT code, Ir's d orbitals hold 8.06 electrons, and dxy + dx²−y² − (dxz + dyz)/2 − dz² is +0.21, with z along the axis of Vzz. These counts move charge from anions to cations, so they compare only between sites with like neighbours, and to about 0.03 electron. A positive imbalance makes Vzz more positive, but uneven p orbitals, which aren't counted, often outweigh it.", "The isomer shift is against Ir metal, from the density at the nucleus by a straight line that is fitted to the measured shifts of 7 sites. So few sites make the known error itself unsure, and five of them are complex ions, which we calculated in salts of our own choice.", "The remaining notes are on the crystal's structure and ground state.", "In its magnetic order, a distortion strains the crystal by up to 0.3%, which is averaged out in the structure that is given."]}, "run_times": {"this_property": ["r²SCAN single point with electric field gradients (12 atoms, 960 k-points, spin-polarised): 2.3 min on 16 vCPUs (Intel Xeon).", "r²SCAN single point with electric field gradients on a coarser k-mesh as a check (12 atoms, 500 k-points, spin-polarised): 59 s on 16 vCPUs (Intel Xeon).", "r²SCAN single point (12 atoms, 512 k-points, spin-polarised): 55 s on 16 vCPUs (AMD EPYC).", "Together these used 68 vCPU-minutes."]}}